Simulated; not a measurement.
{"formula": "Rh2MnGe", "space_group": "I4/mmm", "property": "relaxed structure and ground state", "method": {"name": "optB88-vdW", "program": "VASP 6.6.1", "in_general": "The crystal is relaxed with density functional theory in VASP, a plane-wave PAW code, using optB88-vdW, a nonlocal van der Waals functional, with spin. DFT starts from a learned potential's guess (PET-MAD or PET-OMat) where that lies near the starting structure, and from the starting structure too where the guess goes far. A few collinear magnetic orders are tried wherever a moment survives, and the relaxation keeps the starting symmetry unless such an order lowers it. All this is at 0 K, for perfectly ordered crystals, without zero-point energy, spin–orbit coupling or a Hubbard U. VASP gives the energies, forces and stresses, and our own optimiser moves the atoms and the cell, with the stress corrected for the finite cutoff.", "caveats": ["This functional's exchange is a GGA's, which makes a magnetic insulator's gap far too narrow, or closes it. In our test rev-vdW-DF2 gave NiCl₂ 1.0 eV, where HSE06 gave 4.2."]}, "notes": ["This functional's exchange is a GGA's, which makes a magnetic insulator's gap far too narrow, or closes it. In our test rev-vdW-DF2 gave NiCl₂ 1.0 eV, where HSE06 gave 4.2."], "values": {"volume_Å3_per_atom": 13.93, "density_g_per_cm3": 9.94, "formation_energy_eV_per_atom": -0.397, "band_gap_eV": 0.0, "magnetic_order": "antiferromagnetic", "net_spin_moment_μB_per_formula_unit": 0.0, "largest_atomic_spin_moment_μB": 3.54}, "structure": {"cell": {"a": 4.053, "c": 6.783}, "sites": [["Rh", "4d", 0, 0.5, 0.25], ["Mn", "2a", 0, 0, 0], ["Ge", "2b", 0, 0, 0.5]], "relaxed_in": "optB88-vdW", "starting_structure": "a calculated one from the Materials Project", "before_relaxation": {"space_group": "Fm-3m", "cell": {"a": 6.041}, "sites": [["Rh", "8c", 0.25, 0.25, 0.25], ["Mn", "4a", 0, 0, 0], ["Ge", "4b", 0.5, 0.5, 0.5]]}}, "notes_on_the_results": {"notes": ["Relaxed Rh₂MnGe: space group I4/mmm, 4 atoms in the primitive cell, 13.93 Å³ per atom, 9.94 g/cm³", "The crystal began in space group Fm-3m with 4 atoms in the primitive cell, and lost some of that symmetry.", "Neighbours: Rh has 4 Mn at 2.64 Å, 4 Ge at 2.64 Å and 4 Rh at 2.87 Å [cuboctahedron]. Mn has 8 Rh at 2.64 Å and 4 Ge at 2.87 Å [cuboctahedron]. Ge has 8 Rh at 2.64 Å and 4 Mn at 2.87 Å [cuboctahedron].", "Formation energy: −0.397 eV per atom, from fcc Rh (space group Fm-3m), antiferromagnetic γ-Mn (space group I4/mmm, not its usual form) and Ge (space group Fd-3m).", "Magnetism: antiferromagnetic, with no net moment. Spins are parallel out to 4.05 Å, and opposed in all of the Mn–Mn pairs at 4.44 Å and in none at 5.73 Å. The spins form alternating (001) layers, 3.4 Å apart. In the usual cubic axes of the undistorted crystal, they are (100) layers. The moments within atomic spheres, whose radii are about 0.4 of each atom's shortest bond and so grow with it, are Mn ±3.54, Ge ±0.04 μB.", "This is the lowest state found from six collinear starts. On the structure to which parallel spins first relaxed, rougher runs with fewer k-points give the states these energies in meV per Mn, by the share of Mn–Mn pairs that are opposed: parallel, 0; 1/4 at 4.30 Å and half at 6.08 Å, +36; 2/3 at 4.30 Å and 1/3 at 6.08 Å, +51; this order (2/3 at 4.30 Å and none at 6.08 Å), +60. With each relaxed and with the full k-points, this state lies 45 meV per Mn below parallel spins. The list leaves out further states, from +68 up.", "This order ends lower than in the list, after a relaxation that strains the crystal by up to 11.0%.", "Parallel spins gain 25 meV per Mn by a distortion that changes the crystal's symmetry, to which an opposed order led, and the comparison allows for that.", "Band gap (optB88-vdW): none, so it is a metal. Its electrons could fill whole bands, but these overlap the next by at least 1.01 eV. The density of states at the Fermi level, averaged over about 0.1 eV, is 0.26 per eV per atom."]}, "run_times": {"this_calculation": ["VASP, optB88-vdW single point, 9 runs (spin-polarised): from 21 s (4 atoms, 5×5×5 k-mesh, light settings) to 3.1 min (8 atoms, 392 k-points) on 16 vCPUs (AMD EPYC), summing to 12 min.", "VASP, optB88-vdW single point, 2 runs (16 atoms, 128 k-points, spin-polarised, light settings): 2.9 to 3.0 min each on 32 vCPUs (AMD EPYC).", "The learned potential PET-OMat, finite-difference Hessian to precondition DFT's relaxation, 6 runs: from 7 s (4 atoms) to 10 s (8 atoms) on 4 vCPUs (Intel Xeon), summing to 50 s.", "VASP, optB88-vdW relaxation, 6 runs (spin-polarised): from 2.0 min (4 atoms, 7×7×7 k-mesh, 3 steps) to 11 min (8 atoms, 245 k-points, 7 steps) on 16 vCPUs, summing to 32 min.", "VASP, optB88-vdW single point with band energies (8 atoms, 392 k-points, bands at 123 k-points, spin-polarised): 3.8 min on 16 vCPUs (AMD EPYC).", "Together these used 16 vCPU-hours."]}}